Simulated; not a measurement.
{"material": "amorphous Si₉₄Sr₆ oxynitride with 39% N", "family": "silicate glasses and oxynitrides", "design": {"base": "Si", "second": "Sr", "second_percent": 6, "third": null, "third_percent": 0, "fourth": null, "fourth_percent": 0, "nitrogen": 39}, "nominal_atomic_percent": {"N": 24.13, "O": 37.75, "Si": 35.83, "Sr": 2.29}, "method": "One cell of this glass, which learned potentials quenched from the melt and DFT then relaxed. One cell's values scatter about the glass's. Springs kept the hot anions from pairing. So fast a quench leaves more disorder than a real glass has, and the composition may really crystallise or unmix. VASP then calculated the cells in r²SCAN+rVV10 at one k-point, without spin. A cell counts as relaxed if no force is over 0.15 eV/Å. A learned potential proposes how the ions follow a strain or a field, and directions in which it slides are pinned. That can leave one cell's modulus a fifth too high. The moduli are Voigt's averages, an upper bound. Neighbours are counted within 1.32 times the cation's usual distance to its three nearest anions, and their means are over the cations. The mean bond length averages each kind of bond's median. The formation energy is from the elements' crystals and molecules, whose runs had their own cutoff and k-meshes, with no correction. The electrons' responses are plain r²SCAN's. The spectrum is of independent electrons on a finer mesh, with the empty bands raised by HSE06's shift. Tauc's line is fitted where α is 30,000 to 200,000 per cm, and no gap is given where it ends well below the cells' lowest transitions. The index is at 633 nm, from ε∞ in a finite field, with that spectrum's dispersion.", "check_against_measurements": {"summary": "Against measurements on dense films and bulk glasses of oxides and oxynitrides, this method's mean error, and its root-mean-square error in a change, were: density 1% low and 5% (45 cases); Young's modulus 18% low and 21% (29 cases); index 1% high and 3% (34 cases); dielectric constant κ 3% low and 37% (76 cases); Tauc gap 13% low and 23% (31 cases, and 1 with no value). Over amorphous materials of all sorts, they were 1% high and 2% for 50 bond lengths, and 1% high and 13% for 53 coordination numbers. No formation energy or thermal conductivity was compared.", "properties": {"density": {"bar": "met", "least_change_taken_as_resolved": "12%"}, "Young's modulus": {"bar": "missed, with an error in a change of 21% (23% among films), against a bar of 11% and 64% for predicting no change", "least_change_taken_as_resolved": "26%"}, "refractive index": {"bar": "missed, with an error in a change of 4.1% among films, against a bar of 3.5% and 19% for predicting no change", "least_change_taken_as_resolved": "7%"}, "dielectric constant κ": {"bar": "missed, with an error in a change of 37% (45% among films), against a bar of 15% and 90% for predicting no change", "least_change_taken_as_resolved": "57%"}, "Tauc gap": {"bar": "missed, with an error in a change of 23%, against a bar of 9% and 39% for predicting no change", "least_change_taken_as_resolved": "26%"}, "mean bond length": {"bar": "missed, with an error in a change of 2.7% among films, against a bar of 2% and 22% for predicting no change", "least_change_taken_as_resolved": "4%"}, "mean coordination number": {"bar": "missed, with an error in a change of 13% (15% among films), against a bar of 10% and 69% for predicting no change", "least_change_taken_as_resolved": "17%"}}}, "atoms_in_the_cell": {"N": 24, "O": 38, "Si": 36, "Sr": 2}, "density_g_per_cm3": 2.98, "youngs_modulus_gpa": 165.229, "mean_coordination": 4.237, "mean_bond_length_angstrom": 1.776, "formation_energy_ev_per_atom": -2.157, "static_dielectric_constant": 6.799, "refractive_index": 1.767, "tauc_gap_ev": 4.659, "bulk_modulus_gpa": 108.805, "shear_modulus_gpa": 66.256, "electronic_dielectric_constant": 3.06, "hse06_gap_between_levels_at_gamma_ev": 4.82, "failures": [], "structure_from_the_learned_potential": {"cubic_cell_side_angstrom": 10.592, "positions_angstrom": {"N": [[10.292, 3.687, 5.278], [9.211, 9.327, 8.472], [6.163, 7.847, 10.511], [0.04, 6.447, 4.648], [4.98, 5.072, 10.448], [3.769, 7.408, 9.118], [7.173, 0.564, 0.599], [2.329, 5.497, 8.988], [5.021, 10.248, 9.419], [2.218, 0.537, 0.572], [10.184, 0.874, 4.752], [10.083, 1.066, 1.561], [3.6, 4.577, 3.636], [0.924, 4.566, 2.805], [6.585, 9.04, 2.409], [9.271, 1.918, 7.166], [0.903, 8.833, 5.108], [9.092, 2.168, 9.801], [2.753, 5.916, 1.206], [3.306, 3.802, 6.451], [7.164, 6.277, 1.562], [6.385, 2.512, 9.227], [2.406, 2.413, 1.971], [8.277, 4.051, 7.691]], "O": [[6.523, 8.904, 7.304], [4.815, 7.044, 2.846], [1.936, 2.562, 4.381], [0.813, 8.853, 10.592], [2.095, 2.816, 8.872], [6.641, 3.907, 3.338], [9.213, 9.055, 4.103], [2.538, 7.09, 3.739], [4.948, 7.138, 6.288], [7.32, 0.525, 8.361], [8.836, 8.443, 0.867], [9.367, 6.497, 8.654], [1.428, 1.751, 6.613], [8.944, 4.845, 3.023], [0.945, 7.787, 8.176], [4.013, 9.594, 6.859], [2.451, 9.933, 8.909], [9.294, 7.748, 6.49], [7.271, 6.306, 6.999], [7.671, 2.263, 5.167], [0.718, 4.313, 0.067], [5.649, 4.789, 5.513], [2.37, 6.812, 6.401], [4.622, 0.45, 1.981], [5.266, 9.123, 4.72], [6.744, 1.15, 3.171], [7.262, 5.502, 9.546], [7.057, 3.759, 0.955], [0.269, 4.227, 7.863], [0.046, 6.608, 1.174], [1.456, 0.263, 3.224], [3.567, 8.857, 0.579], [8.041, 10.376, 6.053], [3.772, 1.367, 7.613], [0.349, 8.936, 2.464], [4.609, 2.449, 0.416], [6.806, 7.035, 4.505], [4.987, 2.463, 4.666]], "Si": [[3.492, 5.924, 10.171], [5.866, 8.036, 3.599], [2.347, 6.944, 8.044], [1.259, 4.211, 9.128], [6.338, 0.807, 9.64], [4.29, 3.959, 5.166], [8.81, 1.337, 0.577], [9.704, 3.588, 6.908], [7.518, 4.736, 2.246], [10.287, 4.903, 3.984], [0.154, 9.9, 3.866], [6.215, 6.228, 5.827], [1.138, 1.123, 1.824], [10.425, 8.212, 1.17], [9.914, 7.89, 8.004], [6.311, 6.137, 0.049], [6.273, 0.126, 2.03], [7.333, 8.001, 1.242], [3.82, 10.493, 8.226], [8.069, 2.492, 8.498], [8.086, 5.624, 8.202], [2.272, 3.588, 3.159], [4.723, 8.581, 10.012], [1.071, 5.367, 1.278], [2.711, 2.602, 7.337], [5.263, 8.704, 6.339], [1.589, 7.257, 5.018], [0.606, 2.177, 5.212], [8.772, 1.166, 5.696], [3.471, 6.127, 2.834], [9.922, 7.973, 5.055], [6.527, 2.479, 4.075], [2.253, 9.579, 10.546], [3.566, 1.479, 1.168], [7.898, 9.78, 7.562], [5.775, 3.492, 10.504]], "Sr": [[3.439, 0.404, 4.625], [0.244, 0.676, 8.747]]}}, "structure_relaxed_by_dft": {"cubic_cell_side_angstrom": 10.589, "positions_angstrom": {"N": [[10.296, 3.688, 5.277], [9.195, 9.331, 8.489], [6.159, 7.849, 10.508], [0.035, 6.454, 4.657], [4.976, 5.073, 10.454], [3.768, 7.399, 9.111], [7.163, 0.566, 0.595], [2.317, 5.496, 8.995], [5.017, 10.253, 9.424], [2.218, 0.529, 0.583], [10.179, 0.879, 4.739], [10.076, 1.06, 1.585], [3.609, 4.57, 3.631], [0.922, 4.567, 2.811], [6.575, 9.042, 2.406], [9.268, 1.908, 7.157], [0.899, 8.837, 5.105], [9.095, 2.136, 9.792], [2.747, 5.905, 1.215], [3.324, 3.806, 6.461], [7.17, 6.277, 1.555], [6.385, 2.52, 9.217], [2.404, 2.426, 1.956], [8.292, 4.043, 7.701]], "O": [[6.515, 8.9, 7.305], [4.817, 7.039, 2.843], [1.942, 2.565, 4.375], [0.8, 8.86, 10.587], [2.095, 2.806, 8.872], [6.64, 3.893, 3.319], [9.203, 9.062, 4.091], [2.541, 7.081, 3.752], [4.947, 7.124, 6.284], [7.306, 0.539, 8.342], [8.832, 8.455, 0.877], [9.368, 6.491, 8.638], [1.434, 1.744, 6.605], [8.939, 4.85, 3.037], [0.941, 7.789, 8.18], [4.004, 9.577, 6.866], [2.455, 9.929, 8.912], [9.283, 7.781, 6.49], [7.285, 6.293, 6.977], [7.664, 2.266, 5.172], [0.713, 4.305, 0.074], [5.666, 4.78, 5.498], [2.371, 6.816, 6.408], [4.619, 0.455, 1.99], [5.251, 9.123, 4.722], [6.753, 1.143, 3.176], [7.247, 5.499, 9.528], [7.059, 3.765, 0.944], [0.282, 4.217, 7.856], [0.041, 6.608, 1.172], [1.466, 0.27, 3.231], [3.563, 8.839, 0.584], [8.03, 10.371, 6.045], [3.773, 1.36, 7.597], [0.366, 8.931, 2.468], [4.615, 2.436, 0.405], [6.812, 7.042, 4.496], [4.983, 2.456, 4.661]], "Si": [[3.485, 5.921, 10.178], [5.86, 8.041, 3.595], [2.345, 6.94, 8.051], [1.257, 4.203, 9.132], [6.334, 0.819, 9.635], [4.296, 3.959, 5.164], [8.812, 1.321, 0.576], [9.707, 3.582, 6.905], [7.522, 4.738, 2.239], [10.286, 4.91, 3.99], [0.154, 9.909, 3.862], [6.22, 6.225, 5.813], [1.142, 1.125, 1.828], [10.419, 8.214, 1.175], [9.905, 7.898, 8.011], [6.31, 6.137, 0.045], [6.271, 0.13, 2.029], [7.326, 8.004, 1.242], [3.823, 10.489, 8.226], [8.069, 2.48, 8.491], [8.084, 5.616, 8.194], [2.278, 3.591, 3.153], [4.719, 8.577, 10.006], [1.066, 5.365, 1.285], [2.717, 2.601, 7.334], [5.256, 8.694, 6.338], [1.588, 7.263, 5.026], [0.611, 2.179, 5.202], [8.766, 1.162, 5.687], [3.469, 6.122, 2.835], [9.914, 7.982, 5.052], [6.525, 2.476, 4.072], [2.249, 9.572, 10.549], [3.563, 1.481, 1.167], [7.891, 9.779, 7.557], [5.773, 3.496, 10.493]], "Sr": [[3.431, 0.404, 4.634], [0.254, 0.657, 8.725]]}}, "run_times": ["melt and quench on the learned potential PET-MAD-S 1.6 (with VASP's single points, to correct its pressure), 6 runs (99 to 100 atoms): 3,625 to 7,124 s each on 4 vCPUs (AMD EPYC, Intel Xeon).", "r²SCAN+rVV10 relaxation in VASP, 6 runs (99 to 100 atoms): 233 to 699 s each on 16 vCPUs (AMD EPYC).", "r²SCAN response to a field in VASP, 4 runs (99 to 100 atoms): 870 to 1,582 s each on 16 vCPUs (AMD EPYC).", "r²SCAN response to a field in VASP (again, by damped steps, as the Born charges had missed their sum rule) (100 atoms): 2,445 s on 16 vCPUs (AMD EPYC).", "r²SCAN+rVV10 force constants in VASP, 4 runs (99 to 100 atoms): 522 to 608 s each on 16 vCPUs (AMD EPYC, Intel Xeon).", "r²SCAN+rVV10 elastic constants in VASP, 6 runs (99 to 100 atoms): 668 to 1,102 s each on 16 vCPUs (AMD EPYC).", "HSE06 levels in VASP, 4 runs (99 to 100 atoms): 113 to 273 s each on 16 vCPUs (AMD EPYC).", "r²SCAN optical spectrum in VASP, 4 runs (99 to 100 atoms): 523 to 1,434 s each on 16 vCPUs (AMD EPYC)."]}